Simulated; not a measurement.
{"formula": "TiV2O6", "space_group": "C2/m", "property": "dielectric response", "method": {"name": "r²SCAN+U (U = 1.4 eV on Ti and 1 eV on V) finite displacements for the vibrations and the Born charges, by forces and Berry phases, and HSE06 perturbation theory for the electronic permittivity, at 0 K, in its magnetic order", "program": "dft", "known_error": "In our tests of this method on magnetic insulators in which HSE06 gave a value, most of them with a U, the electronic permittivity was typically 5% from the measured one (12 crystals, whose mean errors reached 10%), and the static one typically 7% (15, many measured at room temperature, whose mean errors reached 21%)."}, "notes": ["Perturbation theory here doesn't take r²SCAN with spin, so the electronic permittivity is HSE06's, on the same structure.", "The indices and the reflectance, at normal incidence, hold well below the gap and above the vibrations, and the polarisability is by Clausius and Mossotti's relation. A single permittivity is a mean over directions, and the single index and the reflectance follow from the mean electronic permittivity. The principal indices are listed lowest first, and the birefringence is their spread.", "Tensors have x along a and y in the plane of a and b, and a Born tensor is that of the atom at its site's listed position, with a row for each direction of the field. An element's sites are numbered in the structure's order.", "The listed frequencies are harmonic, at Γ and transverse, with each degenerate set given once, and a negative one is imaginary. Stability away from Γ wasn't calculated.", "The remaining notes are on the crystal's structure and ground state.", "r²SCAN+U can choose the wrong magnetic order, or give one to a crystal that really has none.", "A U can give moments to a compound with one d electron that really has none, as it does the metal SrVO₃, and VO₂, whose ions really pair."], "caution": "Some of these results are doubtful; see the notes after them.", "structure": {"cell": {"a": 10.1, "b": 3.178, "c": 7.053, "beta": 93.46}, "sites": [["Ti", "2a", 0, 0, 0], ["V", "4i", 0.2683, 0, 0.682], ["O", "4i", 0.1384, 0, 0.819], ["O", "4i", 0.1728, 0, 0.4217], ["O", "4i", 0.4142, 0, 0.8699]], "relaxed_in": "r²SCAN+U (U = 1.4 eV on Ti and 1 eV on V)", "starting_structure": "a calculated one from the Alexandria database"}, "values": {"static_permittivity": null, "electronic_permittivity": 4.96, "ionic_permittivity": null, "refractive_index": 2.23, "principal_refractive_indices": [2.144, 2.265, 2.271], "birefringence": 0.126, "reflectance_below_the_gap": 0.145, "electronic_polarisability_Å3_per_formula_unit": 15.3, "static_permittivity_tensor": null, "electronic_permittivity_tensor": [[4.81, 0, -0.27], [0, 5.13, 0], [-0.27, 0, 4.94]], "born_charges_e": [{"site": "Ti", "mean": 6.89, "tensor": [[7.02, 0, -1.41], [0, 7.63, 0], [-1.46, 0, 6.03]]}, {"site": "V", "mean": 4.38, "tensor": [[4.13, 0, -0.07], [0, 4.32, 0], [-0.02, 0, 4.69]]}, {"site": "O1", "mean": -2.66, "tensor": [[-4.0, 0, 2.49], [0, -1.05, 0], [2.71, 0, -2.94]]}, {"site": "O2", "mean": -2.17, "tensor": [[-0.76, 0, -0.14], [0, -3.67, 0], [-0.45, 0, -2.09]]}, {"site": "O3", "mean": -3.0, "tensor": [[-2.89, 0, -1.57], [0, -3.42, 0], [-1.5, 0, -2.68]]}], "infrared_active_frequencies_cm-1": [-151, 171, 236, 274, 287, 312, 334, 417, 477, 615, 633, 828], "permittivity_that_each_adds": null, "other_optical_frequencies_cm-1": [101, 194, 266, 277, 315, 371, 390, 493, 525, 663, 683, 964], "highest_polar_longitudinal_frequency_cm-1": 1076}, "ground_state": {"method": "r²SCAN+U", "program": "dft", "energy_above_hull_meV_per_atom": 91, "magnetic_order": "antiferromagnetic", "kind_of_order_is_decided_in_this_method": false}, "notes_on_the_results": {"notes": ["The static permittivity is too unsure to count as a result. A vibration at Γ is imaginary, at 151i cm⁻¹, so in r²SCAN+U the crystal would distort, unless zero-point motion or heat holds it. The ions' response holds only at a minimum. Moving the atoms along the vibration at 151i cm⁻¹ would lower the space group to C2. From the electrons and the real vibrations alone, the static permittivity would be 14.2 along b, and from 17.8 to 22.8 in the plane of a and c, with a mean of 18.2. That leaves out a polar vibration that came out imaginary or at zero, so a real crystal's value may be far higher for a field along that vibration's dipole.", "The lowest optical vibration's kinetic energy is 78% Ti and 17% O, and the highest one's 82% O and 18% V.", "By site, the lowest vibration's kinetic energy is 78% Ti and 12% O3.", "Where the gap without exact exchange is narrow or closed, as it is here, HSE06's electronic permittivity can be far off.", "The structure's symmetry forbids piezoelectricity.", "For comparison, the crystal was relaxed again and calculated wholly in PBEsol, with a U of 2.4 eV on V. Its volume there is 0.7% smaller. Its gap on the k-mesh is then 0.76 eV. That gives a mean electronic permittivity of 6.81 and no firm static one, with the lowest vibration at 186i cm⁻¹. That relaxation, and any run in PBEsol with phonons or Berry phases, count in this record's times, but not in its values.", "The remaining notes are on the crystal's structure and ground state.", "The magnetic order is undecided, since the lowest states are too close to rank with confidence.", "The gap depends on the order: in r²SCAN+U and on the same k-points, another state, with a net moment of 2.0 μB per formula unit, has a gap that is 0.22 eV narrower."]}, "run_times": {"this_property": ["r²SCAN+U finite-difference Γ-point phonons with their ground state (18 atoms, 120 k-points, spin-polarised): 19 min on 16 vCPUs (Intel Xeon).", "r²SCAN+U single point with Berry-phase polarisation, 19 runs (18 atoms, 432 k-points, spin-polarised): 53 s to 3.1 min each on 16 vCPUs (Intel Xeon), summing to 37 min.", "HSE06 single point (18 atoms, 40 k-points, spin-polarised): 6.5 min on 16 vCPUs (Intel Xeon).", "HSE06 DFPT permittivity and Born charges with their ground state (18 atoms, 40 k-points, further k-points of its own for the field's response, spin-polarised): 11 min on 32 vCPUs (Intel Xeon).", "PBEsol+U single point, 4 runs (18 atoms, spin-polarised): from 8 s (24 k-points, light settings) to 14 s (48 k-points) on 4 vCPUs (AMD EPYC), summing to 42 s.", "PBEsol+U single point (18 atoms, 192 k-points, spin-polarised): 17 s on 16 vCPUs (AMD EPYC).", "PBEsol+U search for the lowest filling of the orbitals, 2 runs (18 atoms, 15 k-points, spin-polarised, light settings): 4 to 9 s each on 4 vCPUs (AMD EPYC).", "PBEsol+U relaxation (18 atoms, 80 k-points, spin-polarised, 7 steps): 20 s on 16 vCPUs (AMD EPYC).", "PBEsol+U single point with band energies, 3 runs (18 atoms, 192 k-points, spin-polarised): from 16 s (bands at 15 k-points) to 27 s (bands at 178 k-points) on 16 vCPUs (AMD EPYC), summing to 60 s.", "PBEsol+U DFPT Γ-point phonons, permittivity and Born charges with their ground state (18 atoms, 120 k-points, further k-points of its own for the field's response, spin-polarised): 3.9 min on 16 vCPUs (Intel Xeon).", "Together these used 24 vCPU-hours."]}}